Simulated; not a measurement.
{"formula": "Bi6MgO8(SO4)2", "space_group": "C2", "property": "point defect", "of": {"defect": "interstitial O"}, "method": {"name": "HSE06 supercell at one k-point, with the atoms held where r²SCAN left them after a search in PBEsol, and corrected for its size", "program": "VASP 6.6.1, with our DFT code for the band gap and the permittivities, and pydefect 0.10.1 for the correction"}, "notes": ["Charges from +2 to −2 were calculated, in a supercell of 75 atoms whose images lie 11.3 Å apart. There, at one mean-value k-point, away from Γ, VASP relaxed 16 defect structures with PBEsol, and then, with r²SCAN, the best at each charge that the defect held. A relaxation stops, often at its first step in the second functional, once it is predicted to gain under 4 meV more in the first or 8 meV in the second, and that gain is counted. One that runs out of steps may have up to 50 meV left. The size correction (after Kumagai and Oba) uses a static permittivity of 13 to 28 by axis.", "Each charge's spin was chosen at a k-point that splits degenerate levels, and in PBEsol unless another came close there, so a higher one may be the true one. Only its likeliest places were calculated, so a lower one may have been missed. Only the nearest neighbours are listed, so longer bonds may be left out.", "The remaining notes are on the crystal's structure and ground state.", "With spin–orbit coupling a gap in r²SCAN is usually too narrow, so it needn't be nearer the real one than the gap without."], "caution": "Some of these results are doubtful; see the notes after them.", "structure": {"cell": {"a": 15.557, "b": 5.543, "c": 11.347, "beta": 131.85}, "sites": [["Bi", "4c", 0.0221, 0, 0.6947], ["Bi", "4c", 0.1535, 0.5054, 0.6457], ["Bi", "4c", 0.1608, 0.5787, 0.9906], ["Mg", "2a", 0, 0.9898, 0], ["S", "4c", 0.142, 0.4674, 0.2733], ["O", "2b", 0, 0.2774, 0.5], ["O", "2b", 0, 0.7558, 0.5], ["O", "4c", 0.0696, 0.4965, 0.3145], ["O", "4c", 0.093, 0.9313, 0.9436], ["O", "4c", 0.1061, 0.2437, 0.1776], ["O", "4c", 0.1192, 0.6775, 0.1723], ["O", "4c", 0.1622, 0.7286, 0.8111], ["O", "4c", 0.1729, 0.2339, 0.8141], ["O", "4c", 0.2348, 0.9551, 0.5871]], "relaxed_in": "r²SCAN", "starting_structure": "a guess, made by putting other elements into another crystal's structure, and relaxing or resizing it with learned potentials"}, "values": {"host_band_gap_eV": 4.3, "stable_charges": [2, 1, 0, -2], "transition_levels": [{"charges": "+2/+1", "above_valence_band_eV": 0.49, "below_conduction_band_eV": 3.81}, {"charges": "+1/0", "above_valence_band_eV": 0.7, "below_conduction_band_eV": 3.6}, {"charges": "0/-2", "above_valence_band_eV": 2.06, "below_conduction_band_eV": 2.25}]}, "ground_state": {"method": "r²SCAN", "program": "our DFT code", "energy_above_hull_meV_per_atom": 0, "magnetic_order": "none"}, "notes_on_the_results": {"notes": ["VASP then ran HSE06 on five of the defect's structures and on the perfect cell, with the atoms held. Those are the states that were stable in r²SCAN or might become so, and the hybrid hasn't tested any other charge. The valence-band top is the perfect cell's highest level, moved by r²SCAN's step from its k-point to the true top, and the gap of 4.3 eV is HSE06's by our DFT code. These values leave out spin–orbit coupling, which narrows the ground state's gap by 0.33 eV.", "As the Fermi level rises through the gap, the defect's charge goes from +2 to +1, then 0, then −2. (+2/+1) lies 0.49 eV above the valence-band top and 3.81 eV below the conduction-band bottom. (+1/0) lies 0.70 eV above the valence-band top and 3.60 eV below the conduction-band bottom. (0/−2) lies 2.06 eV above the valence-band top and 2.25 eV below the conduction-band bottom. It takes more than one electron at once (negative U), and there the charge −1 lies 0.20 eV higher.", "Counting from the valence-band top, the study from r²SCAN's energies, in the same gap, has (+2/+1) at 0.56 eV; (+1/0) at 0.90 eV; (0/−2) at 1.91 eV.", "At a charge of −2, it has 1 Mg at 1.99 Å and 2 Bi at 2.18 to 2.36 Å, and 3 O atoms have moved 0.9 to 1.1 Å away from it. At a charge of 0, it has 1 O at 1.45 Å. At a charge of +1, with one unpaired electron and 65% of the atoms' spin on three O, it has 1 O at 1.41 Å. At a charge of +2, it has 1 O at 1.43 Å.", "At a charge of +1, HSE06 leaves a force of 1.2 eV/Å, net of any in the perfect cell, on an atom, so that state might gain up to some tenths of an eV by relaxing.", "The charge +1 is stable by only 0.10 eV, which is within this method's error, so it may not be stable at all. In the study in r²SCAN, the last hole at a charge of +2 is bound hardly more deeply, if at all, than one that traps itself in the perfect crystal, which gains 0.67 eV with its self-interaction avoided. So it may belong or pass to the host, and that charge may not be stable. In such a compound of Bi, HSE06's gap may be too wide as well as too narrow, and the levels' depths err with it.", "The remaining notes are on the crystal's structure and ground state.", "Without spin–orbit coupling, a wide gap in r²SCAN of an oxide of Bi is typically within about 10% of the measured edge of absorption."], "on_the_method": {"known_error": "This sort of defect wasn't checked systematically, but donors' levels deeper than 0.1 eV were 0.3 eV from measured ones on average, and anion vacancies' 0.5 eV."}}, "run_times": {"this_property": ["Our DFT code, r²SCAN single point (25 atoms, 24 k-points): 19 s on 4 vCPUs (Intel Xeon).", "Our DFT code, HSE06 single point with band energies (25 atoms, 24 k-points, bands at 1 k-point): 2.5 min on 16 vCPUs (Intel Xeon).", "Our DFT code, r²SCAN single point with band energies (25 atoms, 72 k-points, bands at 4 k-points): 15 s on 16 vCPUs (Intel Xeon).", "Our DFT code, r²SCAN DFPT Γ-point phonons, permittivity and Born charges with their ground state (25 atoms, 24 k-points, further k-points of its own for the field's response): 2.3 min on 16 vCPUs (Intel Xeon).", "pydefect, finite-size charge corrections, 19 runs: 2 to 3 s each on 4 vCPUs (AMD EPYC), summing to 51 s.", "Its runs, timed or not, include those on the perfect crystal, and the semilocal search for the defect's structures."]}}